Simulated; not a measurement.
{"formula": "SnVS3", "space_group": "Pnma", "property": "lattice thermal conductivity", "of": {"temperature_K": 600}, "method": {"name": "the phonons' Boltzmann equation with three-phonon, four-phonon and isotope scattering but none by electrons or spins, and wave-like tunnelling between branches, on forces from r²SCAN+rVV10", "program": "The DFT code, phono3py 4.13 and FourPhonon 1.3, with our own scripts for the force constants", "known_error": "In our tests near 300 K, some in PBEsol, crystals that were too anharmonic for this method or had imaginary modes came out at 0.3 to 4 times the measured value."}, "notes": ["The crystal is taken as perfectly ordered, and any mixing of its elements on one kind of site, as in a solid solution, would usually lower the conductivity, and greatly if their masses differ widely.", "The forces are those of the ferromagnetic state that was calculated, at 0 K. Heat that the spins carry is left out, and so is their scattering of phonons. That scattering would lower the lattice's part, above all where the spins are disordered. In r²SCAN+rVV10 the crystal has no gap, or one of under 0.1 eV. Heat that electrons carry, which is most of a good metal's, is left out, and so is their scattering of phonons. In our test, InAs, InSb and black phosphorus, whose calculated gaps are under 0.1 eV, came within 13% of their measured conductivities. Cu, TiC and θ-TaN came within 15% of the lattice's part in published calculations that have that scattering, but W was 4 times as high. Al was about 2 to 3.5 times as high as published even without it. TiN, HfN, TaC and NbC, which were checked for their high values, were 4 to 9 times as high as published lattice parts.", "An element's sites are numbered in the order in which the structure lists them.", "The supercells' electrons are smeared by 0.2 eV, which weakens any anomaly that comes from the Fermi surface.", "Wavevectors q are in the reciprocal axes of the conventional cell.", "The values leave out spin–orbit coupling.", "The remaining notes are on the crystal's structure and ground state.", "Without a U, r²SCAN+rVV10 can turn an insulating sulfide or selenide with moments into a metal, as r²SCAN did GaV₄S₈ in our tests, though most such metals had no gap in HSE06 either.", "r²SCAN+rVV10 can give a metal moments that are too large, or that the real one lacks, and can choose the wrong order."], "caution": "Some of these results are doubtful; see the notes after them.", "values": {"conductivity_W_per_m_K": null}, "structure": {"cell": {"a": 8.552, "b": 3.621, "c": 13.01}, "sites": [["Sn", "4c", 0.0292, 0.25, 0.1599], ["V", "4c", 0.1471, 0.25, 0.5366], ["S", "4c", 0.0045, 0.25, 0.3885], ["S", "4c", 0.1812, 0.25, 0.9832], ["S", "4c", 0.2728, 0.25, 0.7055]], "relaxed_in": "r²SCAN+rVV10", "starting_structure": "a calculated one from the Alexandria database"}, "ground_state": {"method": "r²SCAN+rVV10", "program": "dft", "energy_above_hull_meV_per_atom": 92, "magnetic_order": "ferromagnetic"}, "notes_on_the_results": {"notes": ["The conductivity isn't settled, since at 600 K the calculated widths of its phonons are on average 10.4% of their frequencies, and we trust this perturbation theory only up to 8%. The fitted force constants give no imaginary phonon.", "The solution itself came to 0.60 W/(m K), as a mean over directions. That and the figures below may be far off, and count as no values. In our tests, crystals that were too anharmonic mostly came out at 0.4 to 0.9 times their measured conductivities, but CuI at 4 times. The force constants were fitted to the forces in 70 randomly displaced supercells, without the long-range forces of Born charges, which need a gap.", "By direction, the solution came to 0.46 W/(m K) along a, 1.05 along b and 0.30 along c.", "The heat capacity is 2.01 MJ/(m³ K). In displacements as large as classical thermal motion's, the cubic forces are 29% of the harmonic ones. The strongest bonds set that figure, which says little of a loosely held atom. Over all the modes, most of which carry little heat, the phonons' widths are on average 10.4% of their frequencies. Four-phonon collisions make 26% of the scattering of those that carry the heat.", "Half of the heat is carried by phonons below 48 cm⁻¹, and nine tenths below 138, in a spectrum that reaches 374 and whose widest gap runs from 302 to 359. Half is carried by free paths of over 3.8 nm, in modes that hold 1.3% of the heat capacity. Half is carried by phonons that are faster than 1.7 km/s, and half by those that live longer than 2.2 ps. These medians follow whichever modes still carry the heat, so more scattering can raise them. Those figures are of the mean over directions. In the worst one, half of the heat is carried by modes that hold 0.06% of the heat capacity, and the carriers' velocities have a median component that way of 1.6 km/s, and their lifetimes a median of 4.9 ps. In the best, those are 1.7%, 1.6 km/s and 1.5 ps.", "By frequency, in steps of 25 cm⁻¹ from zero, the shares of the heat are 26, 24, 17, 13, 6, 5, 2, 1 and 2%, with 4% above 225. By branch, counted from the lowest at each wavevector, the first 6 carry 13, 17, 9, 5, 6 and 2%, and the other 54 together 48%.", "These are the 8 modes with the largest shares of the heat on this mesh of 315 wavevectors, each with its number of equivalent wavevectors, its frequency, speed and lifetime, and their joint share: branch 3 at q = (0, 1/15, 0), ×2, 30 cm⁻¹, 4.7 km/s, 5.8 ps, 3.4%; branch 4 at q = (1/7, 1/15, 0), ×4, 37 cm⁻¹, 4.0 km/s, 4.0 ps, 2.9%; branch 1 at q = (0, 0, 1/3), ×2, 17 cm⁻¹, 1.8 km/s, 20 ps, 2.7%; branch 2 at q = (0, 1/15, 0), ×2, 18 cm⁻¹, 2.9 km/s, 13 ps, 2.7%; branch 2 at q = (0, 1/15, 1/3), ×4, 24 cm⁻¹, 2.2 km/s, 9.2 ps, 2.7%; branch 2 at q = (1/7, 0, 0), ×2, 16 cm⁻¹, 2.8 km/s, 15 ps, 2.6%; branch 2 at q = (1/7, 1/15, 0), ×4, 19 cm⁻¹, 2.3 km/s, 9.7 ps, 2.3%; branch 3 at q = (1/7, 0, 0), ×2, 19 cm⁻¹, 3.2 km/s, 9.7 ps, 2.3%. The modes nearest Γ also stand for the longer waves that the mesh misses, so their shares, and those of the lowest frequencies, depend on the mesh. The four-phonon rates are sampled at random, so the lifetime and share of a mode that is scattered mostly that way can be far off.", "It would be 37% higher without four-phonon scattering, the same with one isotope of each element, and the same by relaxation times. Tunnelling between modes gives 34% of it, or 0.21 W/(m K), which is left out of the shares of the heat above. Our own correction for the longest sound waves, which phono3py's mesh samples poorly, gives 8% of the conductivity. In grains of 100 nm, whose walls scatter every phonon, it is 0.56 W/(m K), or 93% as much. That includes 0.21 W/(m K) of tunnelling, which was calculated again with the walls' scattering added to the modes' widths. Of the heat in those grains, tunnelling aside, half is carried below 57 cm⁻¹ and nine tenths below 142, and the lowest three branches carry 34%. With tunnelling, the conductivity within such a grain is 0.42 W/(m K) along a, 0.99 along b and 0.28 along c. Tunnelling isn't calculated again for the mean values without four-phonon scattering and with one isotope of each element, but is held at 0.21 W/(m K).", "By the fitted force constants, the lowest optical mode at Γ is 31 cm⁻¹, moving the atoms mostly along a, with 50% of its kinetic energy on Sn, 32% on S (15% on S3 and 10% on S1) and 18% on V; and the lowest mode of the waves that double the cell, at q = (0, 0, 1/2), is 24 cm⁻¹, moving the atoms mostly along a, with 48% of its kinetic energy on Sn, 34% on S (13% on S3 and 11% on S1) and 18% on V. Under 40 cm⁻¹ the fit can be off by tens of cm⁻¹, and can hide a weak instability. A mode can be low because its atoms are heavy, so these shares needn't show which atom is held most loosely.", "At 600 K its phonons are strongly damped. Heat then also shifts their frequencies, which is left out, and can change the value by a third or more.", "A separate calculation of its harmonic spectrum, by frozen waves, found no imaginary mode at its own wavevectors."]}, "run_times": {"this_property": ["Drawing of randomly displaced supercells: 1 s on 4 vCPUs (Intel Xeon).", "r²SCAN+rVV10 single point, 74 runs (spin-polarised): from 38 s (60 atoms, 18 k-points) to 8.9 min (100 atoms, 24 k-points) on 16 vCPUs, summing to 3.1 h.", "phono3py and FourPhonon, phonon Boltzmann transport with three-phonon scattering and randomly sampled four-phonon processes, after a fit of force constants to given forces (20 atoms, 315 three-phonon q-points): 2.9 min on 16 vCPUs (Intel Xeon).", "Together these used 50 vCPU-hours."]}}